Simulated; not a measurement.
{"formula": "SrIn5", "space_group": "P6/mmm", "property": "plasma frequency and Fermi velocity", "method": {"name": "r²SCAN", "program": "The DFT code and BoltzTraP2 26.3.1", "known_error": "In our tests on 28 metals, its plasma frequencies missed the measured ones by 13% in the median and were mostly too high, most of all in the magnets Fe and FeSn, at 1.7 and 2.6 times the measured."}, "notes": ["BoltzTraP2 interpolated the bands from 1680 irreducible k-points. The sums over the Fermi surface are at 300 K, without spin–orbit coupling. The plasma frequency is Drude's, unscreened. All electrons are taken to have one mean free path λ, which isn't calculated. Correlations that make electrons heavier are left out."], "caution": "The crystal's structure or ground state is in some doubt; see the notes after the results.", "values": {"plasma_frequency_eV": 5.7, "rms_fermi_velocity_1e5_m_per_s": 8.79, "resistivity_times_mean_free_path_1e-16_ohm_m2": 14.5, "lowest_plasma_frequency_eV": 4.28, "highest_plasma_frequency_eV": 6.29, "resistivity_times_mean_free_path_along_best_axis_1e-16_ohm_m2": 12.6, "resistivity_times_mean_free_path_along_worst_axis_1e-16_ohm_m2": 20.5}, "structure": {"cell": {"a": 5.195, "c": 7.129}, "sites": [["Sr", "1a", 0, 0, 0], ["In", "1b", 0, 0, 0.5], ["In", "4h", "1/3", "2/3", 0.2759]], "relaxed_in": "r²SCAN", "starting_structure": "a calculated one from the Alexandria database"}, "ground_state": {"method": "r²SCAN", "program": "dft", "energy_above_hull_meV_per_atom": 42, "magnetic_order": "none"}, "notes_on_the_results": {"notes": ["The plasma frequency is 6.29 eV in the ab plane and 4.28 along c, with a root mean square of 5.70. On their own k-mesh, these sums have 0.45 states per eV and atom at the Fermi level.", "The resistivity times λ is 12.6 × 10⁻¹⁶ Ω m² in the ab plane and 20.5 along c, with a harmonic mean of 14.5.", "The remaining notes are on the crystal's structure and ground state.", "Learned potentials relaxed some other structures of this formula and put them higher, and DFT didn't calculate them, so one may still be lower."]}, "run_times": {"this_property": ["r²SCAN single point with band energies, 2 runs (6 atoms, 384 k-points): 11 s (bands at 105 k-points) and 12 s (bands at 48 k-points) on 4 vCPUs (AMD EPYC).", "r²SCAN single point with band energies, 7 runs (6 atoms, 384 k-points): from 8 s (bands at 259 k-points) to 20 s (bands at 1,680 k-points) on 16 vCPUs (AMD EPYC), summing to 81 s.", "BoltzTraP2, band interpolation and Boltzmann transport, 5 runs (6 atoms, 7 bands): from 12 s (259 irreducible k-points) to 39 s (1,680 irreducible k-points) on 4 vCPUs (AMD EPYC), summing to 96 s.", "Together these used 30 vCPU-minutes."]}}